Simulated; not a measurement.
{"formula": "TaV2", "space_group": "Fd-3m", "property": "relaxed structure and ground state", "method": {"name": "PBEsol", "program": "dft", "in_general": "The crystal is relaxed with density functional theory in a plane-wave PAW code, using PBEsol, a GGA functional, with spin. DFT starts from a learned potential's guess (PET-MAD or PET-OMat) where that lies near the starting structure, and from the starting structure too where the guess goes far. A few collinear magnetic orders are tried wherever a moment survives, and the relaxation keeps the starting symmetry unless such an order lowers it. All this is at 0 K, for perfectly ordered crystals, without zero-point energy, spin–orbit coupling, a Hubbard U or long-range dispersion forces."}, "structure": {"origin_choice": 2, "cell": {"a": 7.051}, "sites": [["Ta", "8a", 0.125, 0.125, 0.125], ["V", "16d", 0.5, 0.5, 0.5]], "relaxed_in": "PBEsol", "starting_structure": "a measured one from the Crystallography Open Database", "before_relaxation": {"space_group": "Fd-3m", "origin_choice": 2, "cell": {"a": 7.16}, "sites": [["Ta", "8a", 0.125, 0.125, 0.125], ["V", "16d", 0.5, 0.5, 0.5]]}}, "values": {"volume_Å3_per_atom": 14.6, "density_g_per_cm3": 10.72, "formation_energy_eV_per_atom": -0.108, "band_gap_eV": 0.0, "magnetic_order": "none"}, "measured": ["Measured at an unlisted temperature: a = 7.160 Å (Vestnik Moskovskogo Universiteta, Khimiya 11, 696, 1970; COD 1527465). The relaxed volume is 4.5% smaller."], "notes_on_the_results": {"notes": ["Relaxed TaV₂: space group Fd-3m, 6 atoms in the primitive cell, 14.60 Å³ per atom, 10.72 g/cm³", "Neighbours: Ta has 12 V at 2.92 Å and 4 Ta at 3.05 Å. V has 6 V at 2.49 Å and 6 Ta at 2.92 Å [icosahedron].", "Formation energy: −0.108 eV per atom, from bcc Ta (space group Im-3m) and bcc V (space group Im-3m).", "Magnetism: no moments. No lower state came from starting with parallel or opposed spins.", "Band gap (PBEsol): none, so it is a metal. The density of states at the Fermi level, averaged over about 0.1 eV, is 1.74 per eV per atom."]}, "run_times": {"this_calculation": ["PBEsol single point, 12 runs: from 4 s (6 atoms, 5×5×5 k-mesh, spin-polarised) to 34 s (12 atoms, 256 k-points, spin-polarised, light settings) on 4 vCPUs, summing to 1.9 min.", "PBEsol relaxation (6 atoms, 432 k-points, 5 steps): 5 s on 4 vCPUs (Intel Xeon).", "PBEsol single point with band energies (6 atoms, 8×8×8 k-mesh, bands at 96 k-points): 8 s on 4 vCPUs (Intel Xeon).", "Together these used 8.5 vCPU-minutes."]}}